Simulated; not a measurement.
{"subject": "A step of wet etching: the Ta–O bond of TaO(OH)₂–OTaO(OH)₂, attacked in water by H₃PO₄, with 2 further water molecules", "context": "The cluster is a free molecule that stands for one site of Ta₂O₅, with no lattice to hold it. A metal starts with at most four neighbours here, fewer than it has in many solids, and so may react far more easily than its film. Its levels include its uptake of water, which is taken to be fast, so they aren't like for like with a nonmetal's. It can take up only the case's own few waters, which it shares with any second metal, so it may still have too few. The etchant is met in hot phosphoric acid. Clusters and etchants are crossed systematically, so this needn't be a workable etch, and one step's rate isn't a film's etch rate.", "cluster_smiles": "[O]=[Ta]([OH])([OH])[O:2][Ta:1](=[O])([OH])[OH]", "etchant_smiles": "[OH:3]P(O)(O)=O", "numbered_atoms": "1 is the centre, 2 leaves it, and 3 or an atom like it attacks. Protons on N, O, S and halogens are free to move, so the names are of the starting forms.", "total_charge": 0, "method": {"search": "A learned potential (OrbMol-v2), with a correction for the solvent that we fitted to DFT, searched at random for the complexes, intermediates and saddles, with protons passing directly or by way of the other molecules. It kept only paths on which the named etchant breaks the named bond, though a water may bind the centre too, and which leave the cluster's other bonds whole. So an attack by another of the molecules, on another bond or on a capping group may be faster. It also left out structures with a further bridge to a metal, which can be much lower. Most of that search ran on a quicker network that we taught to copy the potential, which then refined the lowest. A second search tried more of the waters on each metal, and other ways of sharing them and their protons, at the minima and saddles of the likelier paths, and a third did so again at those that then seemed to decide the barrier. DFT converged those that seemed clearly lower, and ωB97M-V chose among them. B3LYP-D4 binds each of a metal's ligands about 10 kJ/mol more weakly than ωB97M-V. That, and its liking for H₃O⁺, were then allowed for in choosing those forms, the paths and the side wells. All structures are closed shells, so no path by way of radicals, or of the solid's own electrons and holes, was searched.", "structures_and_vibrations": "B3LYP-D4 in PySCF, in a C-PCM continuum of water with SMD's radii (but at least 2 Å for metals), then converged the lowest candidates, followed each saddle downhill to both its ends by relaxations in short steps, and gave the vibrations, by differences of its forces. Its basis is def2-SVP on H to F, and def2-TZVP on heavier atoms without the main groups' f functions, with diffuse functions on N, chalcogens and halogens. Every structure, vibration and energy here is from DFT or beyond. ", "energies": "Final energies are single points by PySCF, in the def2-TZVPD basis with density fitting, in SMD's continuum of water at 25 °C, with SMD18's radii for Br and I and at least 2 Å for each metal. Elements past Kr have def2's scalar-relativistic core potentials, and there is no other relativity, no spin–orbit coupling and no counterpoise correction. The second continuum is C-PCM, with 1.2 times the van der Waals radii (1.32 Å for H, and at least 2.4 Å for metals) and no surface tensions. The values in a vacuum are on the same structures. There most ions with two or more negative charges don't bind their last electrons, which only the basis holds in. CCSD(T) is a composite estimate of its basis limit in a vacuum, with ωB97M-V's solvation energy added: Hartree–Fock in quadruple zeta, MP2's correlation extrapolated from triple and quadruple zeta (both by PySCF), and Psi4's DLPNO-CCSD(T) less its local MP2 in triple zeta, with its normal cut-offs, but for a tight one on pairs and looser ones on triples. The bases are jun-cc-pV(n+d)Z for H, B to F and Al to Cl, cc-pwCVnZ for the d block, and aug-cc-pwCVnZ less its highest diffuse shell for the heavier p block, with core potentials from Cu on. The d block's outer cores and the heavier p block's d shells are correlated, and other cores are frozen. On 14 small reactions of ours, the local approximation was 0.014 eV (0.6% of their mean size) from canonical CCSD(T) on average, and at most 0.04 eV (3%), and bound every complex a little too weakly.", "charges_and_bond_orders": "Charges, Wiberg's bond orders (both in intrinsic atomic orbitals) and frontier levels are ωB97M-V's in SMD. Atoms are numbered by their lines in that point's own structure, and angles are in degrees.", "free_energies": "A free energy adds to each method's energy the zero-point and thermal terms of a rigid rotor and harmonic oscillator, with Grimme's free-rotor entropy for soft modes, at 1 mol/L. Each state is the lowest arrangement that was found for it, with no symmetry number or entropy of conformers, so values are for one bond. Changes of conformer and of hydrogen bonds, the moves of protons away from an intermediate's centre or within the reactants' and products' complexes, and a metal's uptake of water are all taken to be fast.", "barriers_and_rates": "The barrier is the largest rise in free energy along the path, from the separate reactants, their complex, or any intermediate that is reached before that rise's top. B3LYP-D4, with estimated thermal terms, judges which minima off the path are so reached. But where such a minimum seemed deep enough to raise the barrier, and its way in lay within about 30 kJ/mol of that top, ωB97M-V at 25 °C settles it for all methods. Every method's barrier is along the path that is lowest by ωB97M-V, which needn't be its own lowest. Rates are Eyring's, with no tunnelling or recrossing. The continuum is that of pure water at 25 °C at every temperature, which is a rough stand-in for a hot or concentrated bath, and its own entropy is counted in the energy. Bringing molecules together costs a gas's entropy here, so a barrier from the separate reactants probably grows too fast with temperature, by roughly 15 kJ/mol in 100 K, and these rates give no reliable activation energy."}, "known_errors": "These calculations missed their check against measurements, in every method. On 31 measured rates of molecules in water, ωB97M-V's barriers are 13 kJ/mol (17%) off on average, which is over a hundredfold in rate. It orders 49 of 53 clearly different pairs of molecules' rates rightly, but its differences are about as far off as the measured ones are large. Against 19 etch rates of Si, Ge and their compounds, each taken as one site's barrier, it's 27 kJ/mol (30%) off, and orders only 16 of 21 clear pairs rightly, so it doesn't predict selectivities. Its 22 activation energies are 30 kJ/mol (51%) too low on average. No molecule tested an oxidation, fluoride's attack on Si, or any bond of Si or Ge but Si–O, and nothing tested HfO₂, ZrO₂, a low-k film or any III–V compound but AlN. For metals, ωB97M-V's barriers are 15 kJ/mol (29%) too low on average for eight exchanges on dissolved Al and Ga. Against nine etch rates of metals' oxides they are 44 (54%) too low, and order only 8 of 14 clear pairs rightly. In our own tests, three new searches in place of the one, with an earlier and less thorough way of following them up, moved 102 barriers by 4 kJ/mol (6%) on average, 13 of them by over 10, and by at most 26. Converging and vibrating the structures again in a triple-zeta basis on every atom moved 21 smaller cases' barriers by 1.2 kJ/mol (1.4%) on average, and by at most 4. The forces leave out the grid's response. Adding it, on a finer grid, moved 34 structures' free energies by 0.3 kJ/mol on average (0.4% of a typical barrier), and by at most 3.", "separate_reactants": {"about": "The zero of every level is the cluster alone at 1 mol/L, and the etchant together with its waters at 1 mol/L, each in the continuum. Its metal has taken up no more water there, so the other levels include any that it then binds. The etchant's waters are arranged as in a further search, for forms with fewer hydrogen bonds, whose softer vibrations lower the free energy. ", "cluster": {"centre": "Ta6", "centre's_charge": 2.02, "centre's_neighbours": [{"atoms": "Ta6–O5", "group": "O(Ta), which leaves", "length_ang": 1.925, "bond_order": 0.86, "charge": -0.82, "hydrogen_bonds_accepted": 0}, {"atoms": "Ta6–O7", "group": "O", "length_ang": 1.758, "bond_order": 1.72, "charge": -0.82, "hydrogen_bonds_accepted": 0, "angle_from_the_leaving_atom": 108}, {"atoms": "Ta6–O8", "group": "OH", "length_ang": 1.923, "bond_order": 0.92, "charge": -0.82, "hydrogen_bonds_accepted": 0, "angle_from_the_leaving_atom": 110}, {"atoms": "Ta6–O9", "group": "OH", "length_ang": 1.923, "bond_order": 0.91, "charge": -0.82, "hydrogen_bonds_accepted": 0, "angle_from_the_leaving_atom": 110}], "highest_filled_eV": -11.182, "lowest_empty_eV": 0.544}, "etchant_with_its_waters": {"molecules": "H₃PO₄ + 2 H₂O", "highest_filled_eV": -11.094}}, "mechanism": "binding first: the metal takes a new group, beside its waters or in place of one, and the bond breaks afterwards", "lowest_path_found": [{"point": "the reactants' complex", "molecules": "Ta₂H₉O₉⁺ + H₂PO₄⁻", "free_energy_at_25_C_kJ_per_mol": {"ωB97M-V": -53.5, "PBE0-D3(BJ)": -51.2, "r²SCAN-D4": -59.2, "LC-ωPBE-D3(BJ)": -57.9, "ωB97M-V in C-PCM": -69.4}, "energy_without_thermal_terms_by_ωB97M-V_kJ_per_mol": -131.2, "centre": "Ta6", "centre's_charge": 2.06, "centre's_neighbours": [{"atoms": "Ta6–O5", "group": "O(Ta), which leaves", "length_ang": 1.874, "bond_order": 1.03, "charge": -0.8, "hydrogen_bonds_accepted": 0}, {"atoms": "Ta6–O7", "group": "OH", "length_ang": 1.865, "bond_order": 1.11, "charge": -0.77, "hydrogen_bonds_accepted": 0, "angle_from_the_leaving_atom": 116}, {"atoms": "Ta6–O8", "group": "OH", "length_ang": 1.92, "bond_order": 0.94, "charge": -0.79, "hydrogen_bonds_accepted": 0, "angle_from_the_leaving_atom": 99}, {"atoms": "Ta6–O9", "group": "OH", "length_ang": 1.923, "bond_order": 0.93, "charge": -0.8, "hydrogen_bonds_accepted": 0, "angle_from_the_leaving_atom": 114}, {"atoms": "Ta6–O15", "group": "OH₂", "length_ang": 2.24, "bond_order": 0.33, "charge": -0.72, "hydrogen_bonds_accepted": 0, "angle_from_the_leaving_atom": 86}]}, {"point": "saddle 1", "what": "Between the two ends of its descents, Ta6–O14 forms.", "unstable_mode_per_cm": "57i", "that_mode_mostly_changes": ["Ta6–O14"], "free_energy_at_25_C_kJ_per_mol": {"ωB97M-V": -49.0, "PBE0-D3(BJ)": -42.0, "r²SCAN-D4": -55.4, "LC-ωPBE-D3(BJ)": -52.9, "ωB97M-V in C-PCM": -76.5}, "energy_without_thermal_terms_by_ωB97M-V_kJ_per_mol": -132.8, "centre": "Ta6", "centre's_charge": 2.02, "centre's_neighbours": [{"atoms": "Ta6–O5", "group": "O(Ta), which leaves", "length_ang": 1.899, "bond_order": 0.93, "charge": -0.81, "hydrogen_bonds_accepted": 0}, {"atoms": "Ta6–O7", "group": "OH", "length_ang": 1.928, "bond_order": 0.9, "charge": -0.83, "hydrogen_bonds_accepted": 0, "angle_from_the_leaving_atom": 113}, {"atoms": "Ta6–O8", "group": "OH", "length_ang": 1.913, "bond_order": 0.96, "charge": -0.79, "hydrogen_bonds_accepted": 0, "angle_from_the_leaving_atom": 109}, {"atoms": "Ta6–O9", "group": "O", "length_ang": 1.783, "bond_order": 1.55, "charge": -0.81, "hydrogen_bonds_accepted": 1, "angle_from_the_leaving_atom": 108}, {"atoms": "Ta6–O14", "group": "O(P)", "length_ang": 3.102, "bond_order": 0.05, "charge": -1.02, "hydrogen_bonds_accepted": 1, "angle_from_the_leaving_atom": 76}]}, {"point": "intermediate 1", "what": "an intermediate with the bond whole, and a new group other than water on the metal", "molecules": "Ta₂H₁₁PO₁₃", "free_energy_at_25_C_kJ_per_mol": {"ωB97M-V": -94.1, "PBE0-D3(BJ)": -79.2, "r²SCAN-D4": -93.3, "LC-ωPBE-D3(BJ)": -99.9, "ωB97M-V in C-PCM": -125.4}, "energy_without_thermal_terms_by_ωB97M-V_kJ_per_mol": -174.4, "centre": "Ta6", "centre's_charge": 1.98, "centre's_neighbours": [{"atoms": "Ta6–O5", "group": "O(Ta), which leaves", "length_ang": 2.029, "bond_order": 0.6, "charge": -0.79, "hydrogen_bonds_accepted": 0}, {"atoms": "Ta6–O7", "group": "OH", "length_ang": 1.882, "bond_order": 1.05, "charge": -0.73, "hydrogen_bonds_accepted": 0, "angle_from_the_leaving_atom": 176}, {"atoms": "Ta6–O8", "group": "OH", "length_ang": 1.93, "bond_order": 0.93, "charge": -0.79, "hydrogen_bonds_accepted": 0, "angle_from_the_leaving_atom": 89}, {"atoms": "Ta6–O9", "group": "OH", "length_ang": 1.948, "bond_order": 0.87, "charge": -0.82, "hydrogen_bonds_accepted": 0, "angle_from_the_leaving_atom": 87}, {"atoms": "Ta6–O14", "group": "O(P)", "length_ang": 2.023, "bond_order": 0.63, "charge": -0.94, "hydrogen_bonds_accepted": 0, "angle_from_the_leaving_atom": 87}, {"atoms": "Ta6–O15", "group": "OH₂", "length_ang": 2.234, "bond_order": 0.34, "charge": -0.71, "hydrogen_bonds_accepted": 0, "angle_from_the_leaving_atom": 84}]}, {"point": "saddle 2", "what": "Between the two ends of its descents, Ta6–O13 forms.", "unstable_mode_per_cm": "60i", "that_mode_mostly_changes": ["Ta6–O13"], "free_energy_at_25_C_kJ_per_mol": {"ωB97M-V": -91.5, "PBE0-D3(BJ)": -75.4, "r²SCAN-D4": -93.6, "LC-ωPBE-D3(BJ)": -94.7, "ωB97M-V in C-PCM": -128.5}, "energy_without_thermal_terms_by_ωB97M-V_kJ_per_mol": -174.2, "centre": "Ta6", "centre's_charge": 2.05, "centre's_neighbours": [{"atoms": "Ta6–O5", "group": "O(Ta), which leaves", "length_ang": 1.919, "bond_order": 0.89, "charge": -0.79, "hydrogen_bonds_accepted": 0}, {"atoms": "Ta6–O7", "group": "OH", "length_ang": 1.925, "bond_order": 0.94, "charge": -0.79, "hydrogen_bonds_accepted": 0, "angle_from_the_leaving_atom": 152}, {"atoms": "Ta6–O8", "group": "OH", "length_ang": 1.887, "bond_order": 1.05, "charge": -0.74, "hydrogen_bonds_accepted": 0, "angle_from_the_leaving_atom": 107}, {"atoms": "Ta6–O9", "group": "OH", "length_ang": 1.991, "bond_order": 0.74, "charge": -0.81, "hydrogen_bonds_accepted": 1, "angle_from_the_leaving_atom": 82}, {"atoms": "Ta6–O10", "group": "O(P)", "length_ang": 2.019, "bond_order": 0.65, "charge": -0.94, "hydrogen_bonds_accepted": 0, "angle_from_the_leaving_atom": 86}, {"atoms": "Ta6–O13", "group": "O(P)", "length_ang": 3.008, "bond_order": 0.06, "charge": -1.05, "hydrogen_bonds_accepted": 1, "angle_from_the_leaving_atom": 76}]}, {"point": "intermediate 2", "what": "an intermediate with the bond whole, and a new group other than water on the metal", "molecules": "Ta₂H₁₁PO₁₃", "free_energy_at_25_C_kJ_per_mol": {"ωB97M-V": -120.1, "PBE0-D3(BJ)": -97.4, "r²SCAN-D4": -116.7, "LC-ωPBE-D3(BJ)": -122.8, "ωB97M-V in C-PCM": -162.7}, "energy_without_thermal_terms_by_ωB97M-V_kJ_per_mol": -203.8, "centre": "Ta6", "centre's_charge": 2.0, "centre's_neighbours": [{"atoms": "Ta6–O5", "group": "O(Ta), which leaves", "length_ang": 1.981, "bond_order": 0.72, "charge": -0.79, "hydrogen_bonds_accepted": 0}, {"atoms": "Ta6–O7", "group": "OH", "length_ang": 1.913, "bond_order": 0.97, "charge": -0.77, "hydrogen_bonds_accepted": 0, "angle_from_the_leaving_atom": 94}, {"atoms": "Ta6–O8", "group": "OH", "length_ang": 1.918, "bond_order": 0.95, "charge": -0.78, "hydrogen_bonds_accepted": 0, "angle_from_the_leaving_atom": 169}, {"atoms": "Ta6–O9", "group": "OH", "length_ang": 1.992, "bond_order": 0.75, "charge": -0.8, "hydrogen_bonds_accepted": 1, "angle_from_the_leaving_atom": 82}, {"atoms": "Ta6–O10", "group": "O(P)", "length_ang": 2.102, "bond_order": 0.54, "charge": -0.98, "hydrogen_bonds_accepted": 0, "angle_from_the_leaving_atom": 90}, {"atoms": "Ta6–O13", "group": "O(P)", "length_ang": 2.175, "bond_order": 0.43, "charge": -0.98, "hydrogen_bonds_accepted": 1, "angle_from_the_leaving_atom": 84}]}, {"point": "saddle 3", "what": "Between the two ends of its descents, Ta6–O5 breaks.", "unstable_mode_per_cm": "61i", "that_mode_mostly_changes": ["O5–Ta6"], "free_energy_at_25_C_kJ_per_mol": {"ωB97M-V": -50.7, "PBE0-D3(BJ)": -33.0, "r²SCAN-D4": -45.4, "LC-ωPBE-D3(BJ)": -51.3, "ωB97M-V in C-PCM": -68.9}, "energy_without_thermal_terms_by_ωB97M-V_kJ_per_mol": -135.7, "centre": "Ta6", "centre's_charge": 1.94, "centre's_neighbours": [{"atoms": "Ta6–O5", "group": "O(Ta), which leaves", "length_ang": 3.15, "bond_order": 0.05, "charge": -0.74, "hydrogen_bonds_accepted": 1}, {"atoms": "Ta6–O7", "group": "OH", "length_ang": 1.932, "bond_order": 0.9, "charge": -0.82, "hydrogen_bonds_accepted": 0, "angle_from_the_leaving_atom": 75}, {"atoms": "Ta6–O8", "group": "O", "length_ang": 1.748, "bond_order": 1.79, "charge": -0.75, "hydrogen_bonds_accepted": 0, "angle_from_the_leaving_atom": 176}, {"atoms": "Ta6–O9", "group": "OH", "length_ang": 1.979, "bond_order": 0.75, "charge": -0.8, "hydrogen_bonds_accepted": 1, "angle_from_the_leaving_atom": 81}, {"atoms": "Ta6–O10", "group": "O(P)", "length_ang": 2.105, "bond_order": 0.52, "charge": -0.99, "hydrogen_bonds_accepted": 0, "angle_from_the_leaving_atom": 75}, {"atoms": "Ta6–O13", "group": "O(P)", "length_ang": 2.161, "bond_order": 0.44, "charge": -0.97, "hydrogen_bonds_accepted": 1, "angle_from_the_leaving_atom": 69}]}, {"point": "the products' complex", "molecules": "TaH₆PO₈ + TaH₅O₅", "free_energy_at_25_C_kJ_per_mol": {"ωB97M-V": -60.6, "PBE0-D3(BJ)": -49.0, "r²SCAN-D4": -62.4, "LC-ωPBE-D3(BJ)": -64.9, "ωB97M-V in C-PCM": -83.1}, "energy_without_thermal_terms_by_ωB97M-V_kJ_per_mol": -139.4, "centre": "Ta6", "centre's_charge": 2.01, "centre's_neighbours": [{"atoms": "Ta6–O5", "group": "OH₂(Ta), which leaves", "length_ang": 4.202, "bond_order": 0, "charge": -0.71, "hydrogen_bonds_accepted": 0}, {"atoms": "Ta6–O7", "group": "OH", "length_ang": 1.899, "bond_order": 1.01, "charge": -0.75, "hydrogen_bonds_accepted": 0}, {"atoms": "Ta6–O8", "group": "OH", "length_ang": 1.9, "bond_order": 1.0, "charge": -0.76, "hydrogen_bonds_accepted": 0}, {"atoms": "Ta6–O9", "group": "OH", "length_ang": 1.907, "bond_order": 0.98, "charge": -0.78, "hydrogen_bonds_accepted": 0}, {"atoms": "Ta6–O10", "group": "O(P)", "length_ang": 2.071, "bond_order": 0.59, "charge": -0.96, "hydrogen_bonds_accepted": 0}, {"atoms": "Ta6–O13", "group": "O(P)", "length_ang": 2.141, "bond_order": 0.47, "charge": -0.95, "hydrogen_bonds_accepted": 1}, {"atoms": "Ta6–O16", "group": "OH₂", "length_ang": 2.241, "bond_order": 0.33, "charge": -0.7, "hydrogen_bonds_accepted": 0}]}], "barrier": {"at_25_C_kJ_per_mol": {"ωB97M-V": 69.4, "PBE0-D3(BJ)": 64.3, "r²SCAN-D4": 71.3, "LC-ωPBE-D3(BJ)": 71.5, "ωB97M-V in C-PCM": 93.8}, "range_over_the_methods_kJ_per_mol": 29.5, "that_range_as_percent_of_ωB97M-V's_barrier": 43, "by_ωB97M-V_it_runs": "from intermediate 2 to saddle 3", "its_parts_by_ωB97M-V_kJ_per_mol": {"energy_in_a_vacuum": 153.2, "the_continuum": -85.1, "zero_point_energy": 2.9, "thermal_enthalpy": -0.6, "minus_T_times_entropy": -1.1}, "the_same_rise_by_the_structures'_B3LYP-D4_kJ_per_mol": 67.2}, "rates": [{"celsius": 25, "barrier_by_ωB97M-V_kJ_per_mol": 69.4, "log10_of_the_rate_per_second_with_1_mol_per_L_of_etchant": {"ωB97M-V": 0.6, "PBE0-D3(BJ)": 1.5, "r²SCAN-D4": 0.3, "LC-ωPBE-D3(BJ)": 0.3, "ωB97M-V in C-PCM": -3.6}}, {"celsius": 80, "barrier_by_ωB97M-V_kJ_per_mol": 69.5, "log10_of_the_rate_per_second_with_1_mol_per_L_of_etchant": {"ωB97M-V": 2.6, "PBE0-D3(BJ)": 3.3, "r²SCAN-D4": 2.3, "LC-ωPBE-D3(BJ)": 2.3, "ωB97M-V in C-PCM": -1.0}}, {"celsius": 160, "barrier_by_ωB97M-V_kJ_per_mol": 69.8, "log10_of_the_rate_per_second_with_1_mol_per_L_of_etchant": {"ωB97M-V": 4.5, "PBE0-D3(BJ)": 5.1, "r²SCAN-D4": 4.3, "LC-ωPBE-D3(BJ)": 4.3, "ωB97M-V in C-PCM": 1.6}}], "net_reaction": {"about": "That bond's reaction with the neutral reagent, between separate molecules in the continuum with no explicit water, each at 1 mol/L but for water, which is pure. Against eight measured equilibria, ωB97M-V's net reactions are 28 kJ/mol (109%) too favourable for the four in which HF replaces a borate's OH, and 6 (47%) off on average for the rest.", "smiles": "O=P(O)(O)O + [O]=[Ta]([OH])([OH])[O][Ta](=[O])([OH])[OH] >> O=P(O)(O)[O][Ta](=[O])([OH])[OH] + [O]=[Ta]([OH])([OH])[OH]", "free_energy_at_25_C_kJ_per_mol": {"ωB97M-V": 1.4, "PBE0-D3(BJ)": 2.4, "r²SCAN-D4": 3.5, "LC-ωPBE-D3(BJ)": 0.1, "CCSD(T)": 5.4, "ωB97M-V in C-PCM": 9.5}, "energy_without_thermal_terms_by_ωB97M-V_kJ_per_mol": 3.3}, "other_saddles_or_held_points": {"about": "These are the structures' own B3LYP-D4 energies, with no thermal terms, above the reactants' complex. None is on the paths above.", "list": [{"between": ["intermediate 1", "an intermediate with the bond whole, and a new group other than water on the metal"], "is_a_saddle": true, "energy_kJ_per_mol": 2.9, "changing_bonds_ang": ["O–H 1.16", "O–H 1.26"]}, {"between": ["the products' complex", "an intermediate with the bond whole, and a new group other than water on the metal"], "is_a_saddle": true, "energy_kJ_per_mol": 9.4, "changing_bonds_ang": ["O–Ta 3.33"]}, {"between": ["intermediate 1", "an intermediate with the bond whole, and a new group other than water on the metal"], "is_a_saddle": true, "energy_kJ_per_mol": 14.3, "changing_bonds_ang": ["O–H 1.13", "O–H 1.30"]}, {"between": ["the reactants' complex", "an intermediate with the bond whole, and a new group other than water on the metal"], "is_a_saddle": true, "energy_kJ_per_mol": 26.4, "changing_bonds_ang": ["Ta–O 3.29"]}, {"between": ["the products' complex", "an intermediate with the bond whole, and a new group other than water on the metal"], "is_a_saddle": false, "energy_kJ_per_mol": 27.7, "changing_bonds_ang": ["O–Ta 3.73"]}, {"between": ["intermediate 2", "an intermediate with the bond whole, and a new group other than water on the metal"], "is_a_saddle": true, "energy_kJ_per_mol": 30.8, "changing_bonds_ang": ["O–H 1.81", "O–H 1.33", "O–H 1.12"]}, {"between": ["the products' complex", "intermediate 1"], "is_a_saddle": true, "energy_kJ_per_mol": 36.9, "changing_bonds_ang": ["O–Ta 3.15"]}]}, "starts_in_the_search": 9874, "series": ["MO(OH)₂–OMO(OH)₂, in which what changes is the element M", "TaO(OH)₂–OTaO(OH)₂ with each etchant"], "structures_ang": {"the separate cluster": ["O -0.142 1.440 -2.378", "Ta -0.532 1.682 -0.681", "O -2.404 2.093 -0.513", "O 0.510 3.146 0.005", "O -0.118 0.062 0.274", "Ta 0.558 -1.716 0.570", "O 1.246 -2.305 -0.937", "O -0.866 -2.887 1.118", "O 1.922 -1.690 1.924", "H -3.028 2.115 -1.255", "H 1.171 3.635 -0.509", "H -1.169 -3.655 0.610", "H 2.852 -1.922 1.772"], "the reactants' complex": ["O -2.137 -0.896 -0.881", "Ta -0.829 -2.039 -0.515", "O -0.665 -1.276 1.574", "O -1.426 -3.628 0.431", "O 0.955 -1.186 -0.565", "Ta 2.019 0.241 -1.151", "O 1.125 1.839 -1.511", "O 2.256 -0.279 -2.984", "O 3.869 0.088 -0.653", "O -2.762 1.302 0.372", "P -1.517 2.170 0.830", "O -0.585 1.318 1.674", "O -2.205 3.299 1.730", "O -0.874 2.894 -0.319", "O 1.897 1.015 0.948", "O -0.631 -2.889 -2.247", "H -1.331 -1.608 2.197", "H -2.169 -3.634 1.054", "H 2.798 -1.014 -3.309", "H 4.381 0.782 -0.208", "H 0.331 2.276 -1.036", "H -0.663 -0.268 1.654", "H -2.616 2.969 2.547", "H 0.956 1.189 1.272", "H 2.334 0.475 1.626", "H -2.527 0.451 -0.122", "H 0.017 -3.592 -2.409"], "saddle 1": ["O -2.916 1.297 1.861", "Ta -1.974 1.050 0.199", "O -3.503 0.251 -0.656", "O -2.196 2.816 -0.494", "O -0.775 0.321 -1.168", "Ta 0.385 -0.739 -2.235", "O 0.332 -2.610 -1.773", "O -0.170 -0.598 -4.060", "O 2.041 -0.099 -2.071", "O 3.338 -0.436 0.158", "P 2.249 -0.710 1.280", "O 3.063 -1.562 2.362", "O 1.831 0.548 1.988", "O 1.119 -1.521 0.676", "O -0.152 1.922 1.105", "O -1.205 -0.682 1.233", "H -3.456 -0.130 -1.546", "H -1.646 3.611 -0.438", "H 0.360 -0.233 -4.787", "H 2.911 -0.280 -0.747", "H 0.727 -2.819 -0.904", "H 3.401 -2.412 2.032", "H -3.028 0.795 2.680", "H 0.621 1.350 1.450", "H 0.244 2.687 0.660", "H -0.268 -1.049 1.006", "H -1.332 -0.767 2.191"], "intermediate 1": ["O -2.601 -1.239 -0.511", "Ta -0.913 -2.061 -0.351", "O -0.923 -1.369 1.789", "O -0.857 -3.782 0.532", "O 0.535 -0.913 -0.417", "Ta 1.479 0.808 -0.929", "O 2.377 2.425 -1.278", "O 1.068 0.454 -2.782", "O 3.147 -0.174 -0.715", "O -2.692 1.311 0.045", "P -1.400 1.866 0.573", "O -0.885 1.263 1.876", "O -1.656 3.437 0.776", "O -0.250 1.762 -0.486", "O 1.656 1.075 1.282", "O -0.833 -2.779 -2.131", "H -1.634 -1.722 2.348", "H -0.466 -3.921 1.409", "H 0.571 -0.336 -3.047", "H 3.180 -1.055 -0.315", "H 2.796 3.291 -1.324", "H -0.932 -0.366 1.895", "H -0.907 3.915 1.171", "H 0.747 1.138 1.709", "H 2.162 0.400 1.761", "H -2.704 -0.247 -0.318", "H -0.064 -3.183 -2.562"], "saddle 2": ["O -1.794 -0.111 -0.844", "Ta -0.403 1.573 -1.305", "O 0.250 0.516 -2.737", "O -1.963 2.355 -2.115", "O 0.671 0.707 0.058", "Ta 1.076 -0.383 1.585", "O 0.671 -1.829 2.789", "O 2.587 0.386 2.414", "O -0.511 0.563 2.327", "O 1.874 -1.699 0.277", "P 0.914 -2.396 -0.772", "O 1.324 -3.947 -0.757", "O -0.488 -2.218 -0.213", "O 1.170 -1.917 -2.170", "O 0.701 3.136 -1.503", "O -1.337 2.319 0.586", "H 0.611 -0.410 -2.585", "H -2.877 2.512 -1.837", "H 2.978 1.236 2.150", "H -0.925 0.242 3.142", "H -0.138 -2.343 2.927", "H -2.288 2.514 0.584", "H 1.160 -4.392 0.092", "H 1.649 3.171 -1.302", "H -2.443 -0.306 -1.538", "H -1.321 -0.983 -0.614", "H -1.147 1.704 1.361"], "intermediate 2": ["O -1.693 -0.141 -0.845", "Ta -0.180 1.514 -1.119", "O 0.532 0.428 -2.576", "O -1.695 2.303 -2.012", "O 0.792 0.552 0.195", "Ta 0.941 -0.783 1.650", "O 2.544 -0.024 2.367", "O 0.709 -2.048 3.074", "O -0.592 0.265 2.370", "O 2.047 -2.038 0.377", "P 0.871 -2.713 -0.416", "O 0.861 -4.194 -0.441", "O -0.305 -2.011 0.358", "O 0.884 -2.191 -1.913", "O 0.971 3.040 -1.226", "O -1.205 2.181 0.722", "H 0.786 -1.213 -2.078", "H 0.163 0.473 -3.473", "H 0.004 -2.536 3.520", "H -1.060 -0.027 3.166", "H 3.208 0.504 1.897", "H -2.144 2.420 0.668", "H -2.657 2.258 -1.925", "H 0.779 3.850 -1.724", "H -2.179 -0.411 -1.639", "H -1.292 -0.962 -0.442", "H -1.092 1.506 1.466"], "saddle 3": ["O 0.070 -1.406 -1.003", "Ta 0.253 0.684 -1.646", "O 1.873 0.286 -2.625", "O -1.864 0.534 -1.077", "O 0.865 1.065 -0.028", "Ta -0.506 0.033 2.614", "O -0.551 1.961 2.729", "O -1.152 -0.595 4.112", "O -1.995 -0.272 1.347", "O 1.562 -0.034 3.002", "P 1.968 -1.232 2.077", "O 2.743 -2.335 2.684", "O 0.508 -1.569 1.576", "O 2.774 -0.640 0.842", "O -0.196 2.396 -2.410", "O -0.698 -0.292 -3.522", "H 2.711 0.102 -2.173", "H -2.391 1.342 -1.190", "H -1.996 0.206 -0.121", "H -2.749 -0.830 1.592", "H 2.242 0.079 0.406", "H -0.204 -0.995 -3.977", "H -0.882 2.424 3.514", "H -0.300 3.209 -1.892", "H 0.185 -1.565 -0.017", "H -0.648 -1.970 -1.329", "H -1.623 -0.586 -3.485"], "the products' complex": ["O 0.435 -0.810 -2.039", "Ta -0.378 0.733 -2.411", "O -1.899 0.346 -3.551", "O 0.813 1.445 -3.759", "O -1.918 0.603 -0.842", "Ta 0.497 -1.654 1.753", "O -0.622 -2.539 3.006", "O 2.076 -2.587 2.249", "O -0.158 -2.444 0.146", "O 1.000 0.052 2.814", "P -0.208 0.991 2.414", "O 0.307 2.180 1.525", "O -0.897 -0.056 1.456", "O -0.998 1.497 3.559", "O 0.199 2.093 -1.060", "O 1.809 -0.643 0.243", "H -2.669 0.926 -3.662", "H 0.653 2.282 -4.223", "H 3.027 -2.482 2.097", "H -0.131 -2.013 -0.739", "H -1.589 -2.585 3.060", "H 0.272 2.069 0.512", "H 2.211 0.221 0.427", "H 0.967 2.623 -1.328", "H -2.663 0.012 -1.038", "H 1.438 -0.618 -0.682", "H -1.574 0.358 0.073"]}, "run_times": ["search by a learned potential (OrbMol-v2) plus a model of solvation (27 atoms): 618 s on 32 vCPUs (AMD EPYC).", "convergence of saddles, with the descents to their ends, by B3LYP-D4 in C-PCM water, in PySCF, 17 runs (27 atoms): 814 to 1,727 s each on 16 vCPUs (AMD EPYC, Intel Xeon).", "relaxation of the lowest candidates by B3LYP-D4 in C-PCM water, in PySCF, 8 runs (27 atoms): 64 to 1,219 s each on 16 vCPUs (AMD EPYC, Intel Xeon).", "search by a learned potential (OrbMol-v2) plus a model of solvation, 7 runs (13 to 27 atoms): 122 to 2,040 s each on 16 vCPUs (AMD EPYC, Intel Xeon).", "vibrations by B3LYP-D4 in C-PCM water, in PySCF, 7 runs (27 atoms): 892 to 1,869 s each on 32 vCPUs (AMD EPYC, Intel Xeon).", "def2-TZVPD single points in PySCF, in four functionals in SMD water, and in ωB97M-V also in C-PCM and a vacuum, 16 runs (27 atoms): 904 to 1,598 s each on 8 vCPUs (AMD EPYC, Intel Xeon).", "relaxation of the lowest candidates by B3LYP-D4 in C-PCM water, in PySCF, 2 runs (13 atoms): 430 to 449 s each on 8 vCPUs (AMD EPYC).", "vibrations by B3LYP-D4 in C-PCM water, in PySCF, 4 runs (13 to 14 atoms): 88 to 233 s each on 16 vCPUs (AMD EPYC, Intel Xeon).", "relaxation of the lowest candidates by B3LYP-D4 in C-PCM water, in PySCF, 4 runs (8 to 14 atoms): 63 to 160 s each on 4 vCPUs (AMD EPYC).", "def2-TZVPD single points in PySCF, in four functionals in SMD water, and in ωB97M-V also in C-PCM and a vacuum, 6 runs (8 to 14 atoms): 122 to 359 s each on 4 vCPUs (AMD EPYC, Intel Xeon).", "search by a learned potential (OrbMol-v2) plus a model of solvation, 2 runs (8 atoms): 161 to 170 s each on 4 vCPUs (AMD EPYC).", "vibrations by B3LYP-D4 in C-PCM water, in PySCF, 2 runs (8 atoms): 79 to 147 s each on 4 vCPUs (AMD EPYC)."]}